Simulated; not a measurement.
{"formula": "Rb4KF5", "space_group": "I4/m", "property": "Bader charges", "method": {"name": "r²SCAN, with Bader's analysis of the density", "program": "our DFT code", "known_error": "In our tests on over 100 crystals, our DFT code's and VASP's mean charges of an element differed by 0.01 e in the median, and by about 0.3 e at most, in perchlorates, where our DFT code's match a calculation with all the electrons."}, "notes": ["A Bader charge is not an oxidation state: in a salt it's usually smaller, and in an alloy it also counts how the atoms share the space.", "Our own script averages the atoms' charges, and gives any maximum of the density on a bond between two like atoms of a non-metal or metalloid to those atoms.", "The remaining notes are on the crystal's structure and ground state.", "The gap of a halide in r²SCAN is typically 25 to 35% too narrow, by our tests."], "values": {"mean_charges_e": {"Rb": 0.88, "K": 0.88, "F": -0.88}, "mean_basin_volumes_Å3": {"Rb": 26.1, "K": 20.5, "F": 18.3}}, "structure": {"cell": {"a": 8.812, "c": 5.583}, "sites": [["Rb", "8h", 0.2011, 0.4017, 0], ["K", "2a", 0, 0, 0], ["F", "2b", 0, 0, 0.5], ["F", "8h", 0.0962, 0.7099, 0]], "relaxed_in": "r²SCAN", "starting_structure": "a calculated one, made by putting other elements into a structure from the Materials Project or the Crystallography Open Database and relaxing it with the learned potential PET-OMat"}, "ground_state": {"method": "r²SCAN", "program": "our DFT code", "energy_above_hull_meV_per_atom": 5, "magnetic_order": "none"}, "run_times": {"this_property": ["Our DFT code, r²SCAN single point with Bader charges (10 atoms, 180 k-points): 14 s on 4 vCPUs (Intel Xeon)."]}}